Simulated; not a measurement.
{"material": "A free film of polar orthorhombic (Pca2₁) HfO2 with (110) faces, 12 layers of cations thick, at its crystal's own lattice, bare", "series": ["A free film of polar orthorhombic (Pca2₁) HfO2 with (110) faces, at its crystal's own lattice, bare. What changes is the thickness.", "A free film of HfO2 with faces that come from the fluorite cube's {110}, 12 layers of cations thick, at its crystal's own lattice, bare. What changes is the phase and its face.", "A free film of a compound in the phase polar orthorhombic (Pca2₁) with (110) faces, 12 layers of cations thick, at its crystal's own lattice, bare. What changes is the compound."], "method": "Plane-wave PAW DFT in VASP 6.6.1, with static nuclei and a 600 eV cutoff, on a neutral periodic film of Hf24O48 with 14 Å of vacuum and a dipole correction. It was cut from the crystal's r²SCAN+rVV10 structure (indexed on a cell of 5.225, 5.015 and 5.038 Å at 90.0°, 90.0° and 90.0°), with a face of 5.038 × 7.242 Å at 90.0°. Energies are on a 2×1 k-mesh that is shifted off Γ. Levels are on a 2×2 one with Γ, which can miss a band's edge, and so are HSE06's energies, as differences from r²SCAN+rVV10's. One-shot HSE06 is HSE06's energy and levels on r²SCAN+rVV10's orbitals, without self-consistency. There is no vibrational energy, substrate or electrode. The learned potential PET-MAD, with an electrostatic term of ours, relaxed 399 arrangements of a face on 2 cuts of the crystal, with the inside held, and then 22 whole films. It also relaxed 4 starts made from the forms that like films take at another thickness or strain, in a smaller cell or in a like compound. With steps from PET-MAD, r²SCAN+rVV10 relaxed 1 structure. No larger cell was searched, and no other phase unless this film or a like one fell into it. Every atom was free, with no symmetry. The other functionals' values are single points on that structure and on its crystal's. By our own marks, a film keeps its phase if at most a twentieth of its middle layers' bonds break, as few are new, and as vectors they lie within 0.35 Å of the crystal's on average. A bond that moves by over 1.2 Å counts as broken.", "known_errors": ["r²SCAN+rVV10's bare surface energies, as means over Wulff shapes, against 17 measured on oxides, nearly all by calorimetry on powders: 28% off on average (our mark is 25%), and 7 are too large in size; the changes between them are 79% off (mark 50%), and 37 of 49 go the right way. This missed our marks. The measurements disagree too: monoclinic ZrO2 has 3.45 J/m² by its heat of solution (Radha et al., 2009), and 1.93 by that of adsorbing water (Drazin and Castro, 2015).", "r²SCAN+rVV10's shifts of the outer atoms, against 18 from diffraction on TiO2, Al2O3, MgO and ZnO: 64% off on average (our mark is 40%), and 12 are too large in size; 16 of 18 have the right sign. This missed our marks.", "The crystals' ionisation energies in HSE06, one-shot or self-consistent, against 9 from photoemission on oxides and GaN: 7% off on average (our mark is 10%), and 3 are too large in size; the changes between them are 71% off (mark 50%), and 24 of 27 go the right way. This missed our marks.", "A search with twice the effort, from another seed, found a lower form, by over 0.02 J/m², in 0 of 40 bare films that keep their phase. The largest gain was 0.00 J/m², or 0% of their mean surface energy.", "The records give the forms so found, but a film with no such start may have missed as much.", "In PBEsol, Quantum ESPRESSO's energies for each area differ from VASP's by 1.1% on average, in 82 of our bare films.", "On average over the 348 of our bare HfO2 films that had both, one-shot HSE06 differs from self-consistent HSE06 by 0.3% in the energy for each area, +0.05 eV (+0.6%) in the ionisation energy and +0.13 eV (+2.5%) in the gap.", "Another code, our DFT code, with its own PAW files, puts the polar, antipolar and tetragonal crystals' r²SCAN+rVV10 energies over the monoclinic's within 2.1 meV per cation of VASP's, and within 3.5%."], "thickness_at_the_crystal's_density_nm": 2.17, "r²SCAN+rVV10_phase": "Of the 78 bonds that its middle has as cut, it has broken 0, and it has made 0 new. As vectors they lie 0.02 Å from the crystal's. The coordination there is 6.8. So it keeps its phase.", "energies": {"about": "The film's energy over that of its crystal, for the area of its two faces, so it's their mean.", "surface_energy_J_per_m2": {"r²SCAN+rVV10": 2.078, "r²SCAN": 1.825, "PBEsol": 1.685, "LDA": 1.878, "one-shot HSE06": 1.673, "spread_as_percent_of_the_main_value": 19}, "the_compound's_usual_phase": "monoclinic (P2₁/c)", "the_film's_energy_over_that_phase's_crystal_meV_per_cation": {"r²SCAN+rVV10": 439.0, "r²SCAN": 407.9, "PBEsol": 379.7, "LDA": 405.0, "one-shot HSE06": 389.4}, "its_own_crystal's_part_of_that_meV_per_cation": {"r²SCAN+rVV10": 44.8, "r²SCAN": 61.7, "PBEsol": 60.0, "LDA": 48.6, "one-shot HSE06": 71.9}}, "r²SCAN+rVV10_stress": {"about": "The film's stress beyond its crystal's, as the mean of its two faces. It's positive where a face would shrink, and x is along the cell's first axis.", "surface_stress_N_per_m": {"xx": -2.64, "yy": 0.86, "xy": -0.02}}, "r²SCAN+rVV10_polarisation": {"cations'_mean_shift_against_the_anions_along_x_y_and_the_normal_A": {"in_the_crystal": [-0.287, 0.0, 0.0], "in_the_film's_middle": [-0.286, 0.0, 0.0]}, "about_that_shift": "The film's is the crystal's, plus the mean change in each middle cation's offset from the centre of the 8 anions that are its nearest in the unstrained crystal.", "that_shift_in_the_middle_along_the_crystal's_as_percent_of_it": 100}, "levels_eV": {"the_top's_vacuum_over_the_bottom's": {"r²SCAN+rVV10": 0.01, "r²SCAN": 0.01, "PBEsol": 0.01, "LDA": 0.01}, "about_the_edges": "Against the vacuum beside each face. The film's own edges are its last filled and first empty levels, wherever in the film they lie. The crystal's edges are those of the bulk, placed by the mean potential at the middle layers' cations, so they leave out surface states and confinement.", "the_film's_own_edges": {"r²SCAN+rVV10": {"top": {"ionisation_energy": 5.85, "electron_affinity": 1.6}, "bottom": {"ionisation_energy": 5.85, "electron_affinity": 1.6}, "gap": 4.25}, "one-shot HSE06": {"top": {"ionisation_energy": 6.6, "electron_affinity": 1.38}, "bottom": {"ionisation_energy": 6.6, "electron_affinity": 1.38}, "gap": 5.22}}, "the_crystal's_edges": {"r²SCAN+rVV10": {"top": {"ionisation_energy": 6.26, "electron_affinity": 1.25}, "bottom": {"ionisation_energy": 6.26, "electron_affinity": 1.25}, "gap": 5.01}, "one-shot HSE06": {"top": {"ionisation_energy": 7.01, "electron_affinity": 0.74}, "bottom": {"ionisation_energy": 7.01, "electron_affinity": 0.74}, "gap": 6.27}}}, "r²SCAN+rVV10_structure": {"about": "Coordinations are Hoppe's effective ones, with their weighted bond lengths. An anion's charge is Bader's, with its hydrogens'. A face's anions are those down to 1.2 Å under its outer layer of cations.", "space_group_within_0.05_A": "P2_1", "its_cut_leaves_two_like_faces": true, "the_crystal": {"coordination": 6.8, "bond_A": 2.131, "bader_charge_e": 2.66, "anions": ["4 O on 3 cations at 2.10 Å, -1.32 e", "4 O on 4 cations at 2.17 Å, -1.34 e"]}, "layers_of_cations_from_the_top": {"coordination": [5.3, 6.7, 6.9, 6.8, 6.8, 6.8, 6.8, 6.8, 6.8, 6.9, 6.7, 5.3], "bond_A": [2.061, 2.126, 2.126, 2.131, 2.131, 2.131, 2.131, 2.131, 2.131, 2.126, 2.126, 2.061], "bader_charge_e": [2.57, 2.65, 2.66, 2.66, 2.66, 2.66, 2.66, 2.66, 2.66, 2.66, 2.65, 2.57]}, "spacings_between_them_A": [1.301, 2.201, 1.499, 2.082, 1.554, 2.06, 1.554, 2.082, 1.499, 2.202, 1.3], "their_changes_from_the_crystal's_percent": [-17.2, 7.5, -4.5, 1.7, -1.1, 0.6, -1.1, 1.7, -4.5, 7.5, -17.2], "each_face's_anions_and_any_foreign_ones_inside": {"top": ["1 O on 2 cations at 2.00 Å, -1.26 e", "4 O on 3 cations at 2.10 Å, -1.31 e"], "bottom": ["1 O on 2 cations at 2.00 Å, -1.26 e", "4 O on 3 cations at 2.10 Å, -1.31 e"]}, "cell_A": [[5.038, 0.0, 0.0], [0.0, 7.242, 0.0], [0.0, 0.0, 34.2]], "fractional_positions": {"O": "0.5068 0.5660 0.7960; 0.0725 0.1716 0.7952; 0.9894 0.5537 0.7908; 0.5806 0.0477 0.7800; 0.1014 0.8407 0.7574; 0.4948 0.3380 0.7346; 0.6010 0.7284 0.7316; 0.9907 0.3315 0.7315; 0.4963 0.0425 0.6917; 0.1092 0.6519 0.6903; 0.9956 0.0306 0.6882; 0.6100 0.5302 0.6650; 0.1088 0.3225 0.6522; 0.4976 0.8240 0.6288; 0.6094 0.1983 0.6272; 0.9981 0.8087 0.6262; 0.4975 0.5228 0.5853; 0.1119 0.1314 0.5844; 0.9975 0.5085 0.5821; 0.6132 0.0086 0.5587; 0.1120 0.8017 0.5466; 0.4981 0.3022 0.5235; 0.6115 0.6781 0.5215; 0.9978 0.2870 0.5206; 0.4979 0.0024 0.4793; 0.1116 0.6113 0.4785; 0.9981 0.9871 0.4764; 0.6122 0.4877 0.4533; 0.1131 0.2808 0.4412; 0.4976 0.7809 0.4178; 0.6120 0.1580 0.4156; 0.9976 0.7667 0.4147; 0.4983 0.4807 0.3737; 0.1096 0.0911 0.3728; 0.9978 0.4654 0.3712; 0.6092 0.9669 0.3477; 0.1101 0.7593 0.3349; 0.4959 0.2588 0.3117; 0.6093 0.6376 0.3096; 0.9966 0.2470 0.3082; 0.4911 0.9581 0.2684; 0.1012 0.5610 0.2683; 0.9951 0.9515 0.2654; 0.6018 0.4489 0.2425; 0.0803 0.2418 0.2199; 0.4896 0.7359 0.2091; 0.5725 0.1182 0.2047; 0.0069 0.7236 0.2040", "Hf": "0.7439 0.7849 0.7831; 0.7595 0.3245 0.7821; 0.2473 0.5709 0.7451; 0.2419 0.0948 0.7441; 0.7426 0.2774 0.6826; 0.7506 0.8013 0.6779; 0.2468 0.0549 0.6384; 0.2473 0.5713 0.6344; 0.7473 0.7591 0.5773; 0.7486 0.2768 0.5737; 0.2480 0.5331 0.5320; 0.2479 0.0507 0.5282; 0.7480 0.2386 0.4717; 0.7479 0.7562 0.4679; 0.2487 0.0126 0.4262; 0.2473 0.5302 0.4226; 0.7475 0.7181 0.3655; 0.7469 0.2346 0.3616; 0.2510 0.4881 0.3220; 0.2428 0.0120 0.3174; 0.7423 0.1947 0.2558; 0.7474 0.7187 0.2548; 0.2598 0.9651 0.2178; 0.2441 0.5046 0.2168"}}, "run_times": ["a crystal's r²SCAN+rVV10 relaxation in VASP, with steps from PET-MAD (12 atoms): 430 s on 8 vCPUs (AMD EPYC).", "a search of the faces with the learned potential PET-MAD, 3 runs (72 atoms): 126 to 251 s each on 16 vCPUs (AMD EPYC, Intel Xeon).", "a film's r²SCAN+rVV10 relaxation in VASP, with steps from PET-MAD (72 atoms): 803 s on 16 vCPUs (AMD EPYC).", "relaxations with the learned potential PET-MAD, 3 runs (72 atoms): 23 to 66 s each on 8 vCPUs (AMD EPYC).", "a film's single points in VASP, in r²SCAN+rVV10, r²SCAN, PBEsol and the LDA, with Bader's charges by critic2 (72 atoms): 993 s on 16 vCPUs (Intel Xeon).", "a film's one-shot HSE06 single point in VASP, after one in r²SCAN+rVV10 (72 atoms): 1,259 s on 16 vCPUs (AMD EPYC).", "a crystal's single points in VASP, in r²SCAN+rVV10, r²SCAN, PBEsol and the LDA, with Bader's charges by critic2, 2 runs (12 atoms): 138 to 257 s each on 8 vCPUs (AMD EPYC, Intel Xeon).", "a crystal's one-shot HSE06 single point in VASP, after one in r²SCAN+rVV10, 3 runs (12 atoms): 124 to 135 s each on 8 vCPUs (AMD EPYC, Intel Xeon).", "a crystal's r²SCAN+rVV10 relaxation in VASP, with steps from PET-MAD (12 atoms): 473 s on 16 vCPUs (AMD EPYC).", "a crystal's single points in VASP, in r²SCAN+rVV10, r²SCAN, PBEsol and the LDA, with Bader's charges by critic2 (12 atoms): 176 s on 16 vCPUs (AMD EPYC)."]}